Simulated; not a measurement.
{"formula": "KCu2(SO4)2(OH)2", "space_group": "C2/m", "property": "surface energy and band edges", "of": {"face": "(1 1 -2)", "terminations": ["half a plane of Cu, with O at 0.59 Å beneath it as cut", "half a plane of Cu, with O at 0.59 Å beneath it as cut"]}, "method": {"name": "r²SCAN on a slab", "program": "dft"}, "notes": ["The cut leaves half of one plane on each side, and a face that ends in a whole plane can have very different values.", "The cut breaks 8.6 Cu–O (1.90 to 2.48 Å) and 3.4 K–O (2.72 Å) bonds per nm², besides 3.4 H···O (2.09 Å) hydrogen bonds, for the two new faces together.", "The slab's two sides end in the same planes, but their atoms may lie differently, so its energy and stress are their means, and any pair of numbers has one for each.", "The slab is bare and stoichiometric. A learned potential (PET-OMat) chose its cut and starting positions, from which r²SCAN relaxed it.", "The remaining notes are on the crystal's structure and ground state.", "r²SCAN can choose the wrong magnetic order, or give one to a crystal that really has none."], "caution": "Some of these results are doubtful; see the notes after them.", "values": {"mean_surface_energy_J_per_m2": null, "ionisation_energy_eV": null, "electron_affinity_eV": null}, "structure": {"cell": {"a": 9.189, "b": 6.198, "c": 7.855, "beta": 119.87}, "sites": [["K", "2a", 0, 0, 0], ["Cu", "4f", 0.25, 0.25, 0.5], ["H", "4i", 0.2057, 0, 0.6951], ["S", "4i", 0.425, 0, 0.2125], ["O", "4i", 0.1683, 0, 0.5552], ["O", "4i", 0.3182, 0, 0.0008], ["O", "4i", 0.3271, 0, 0.3138], ["O", "8j", 0.0343, 0.3013, 0.2696]], "relaxed_in": "r²SCAN", "starting_structure": "a calculated one from the Materials Project", "slab": {"atoms": 136, "thickness_A": 13.3, "surface_cell": {"a": 11.26, "b": 11.4, "gamma": 114.5}}}, "ground_state": {"method": "r²SCAN", "program": "dft", "energy_above_hull_meV_per_atom": 33, "magnetic_order": "antiferromagnetic"}, "notes_on_the_results": {"notes": ["More than 3.5 Å below the face, neighbouring atoms move 1.5 Å against each other as the slab relaxes, so it may no longer be a piece of this crystal. So its figures are unreliable, and none is given as a value.", "The remaining notes are on the crystal's structure and ground state.", "In its magnetic order, a distortion strains the crystal by up to 2.1% and shifts atoms by up to 0.08 Å, which is averaged out in the structure that is given.", "Without a U, the gap in r²SCAN of a compound with moments on an open d shell can be several times too narrow."], "on_the_method": {"known_error": "None applies, since it gives no value."}}, "run_times": {"this_property": ["The learned potential PET-OMat, first guess at the structure, which DFT may not use (34 atoms): 12 s on 4 vCPUs (Intel Xeon).", "The learned potential PET-OMat, screening and relaxations of candidate slabs, 6 runs: from 10 s (at most 96 atoms) to 19 min (at most 200 atoms, 8 faces) on 16 vCPUs, summing to 40 min.", "r²SCAN relaxation in a fixed cell, 5 runs (spin-polarised, cell with vacuum): from 4.2 min (68 atoms, 15 k-points, 11 steps) to 17 min (136 atoms, 4 k-points, 27 steps) on 16 vCPUs (Intel Xeon), summing to 41 min.", "r²SCAN single point, 10 runs (spin-polarised): from 48 s (68 atoms, 6 k-points, cell with vacuum) to 7.7 min (170 atoms, 12 k-points, cell with vacuum) on 16 vCPUs (Intel Xeon), summing to 33 min.", "r²SCAN single point with band energies, 4 runs (spin-polarised): from 27 s (34 atoms, 24 k-points, bands at 1 k-point) to 22 min (170 atoms, 12 k-points, bands at 17 k-points, cell with vacuum) on 16 vCPUs (Intel Xeon), summing to 30 min.", "HSE06 single point with band energies (34 atoms, 24 k-points, bands at 4 k-points, spin-polarised): 4.5 min on 16 vCPUs (Intel Xeon).", "HSE06 single point, 2 runs (6 k-points, spin-polarised, cell with vacuum): 11 min (68 atoms) and 22 min (102 atoms) on 16 vCPUs (Intel Xeon).", "Together these used 48 vCPU-hours.", "These runs were for 3 cuts of its faces together."]}}